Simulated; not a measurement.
{"formula": "La6AgSn", "space_group": "I4/mmm", "property": "electric field gradients and quadrupole couplings", "method": {"name": "r²SCAN", "program": "dft", "known_error": "In our tests on 74 crystals, 83 quadrupole couplings of various elements lay typically 10% from the measured ones, and within 25% four times in five, though small ones can be far off."}, "notes": ["The gradients are for atoms at rest. Vzz is the tensor's principal value of largest size. A coupling is the size of eQVzz/h, for the isotope's tabulated quadrupole moment Q (Stone, IAEA, INDC(NDS)-0833, 2021). A site's number counts its element's sites in the structure's order.", "Spin–orbit coupling is left out, which can move the gradients at and beside Sn. In our tests it moved some heavy elements' by next to nothing, and Bi's in Bi₂Se₃ by over half."], "caution": "Some of these results are doubtful; see the notes after them.", "structure": {"cell": {"a": 5.7, "c": 16.062}, "sites": [["La", "4e", 0, 0, 0.275], ["La", "8g", 0, 0.5, 0.11], ["Ag", "2a", 0, 0, 0], ["Sn", "2b", 0, 0, 0.5]], "relaxed_in": "r²SCAN", "starting_structure": "a calculated one from the Alexandria database"}, "values": {"sites": {"La1": {"Vzz_1e21_V_per_m2": -3.29, "asymmetry": 0.0, "Vzz_axis": "along c (towards a neighbouring Sn)", "isotope": "139La", "quadrupole_coupling_size_MHz": 16.4, "highest_NQR_line_MHz": 3.51}, "La2": {"Vzz_1e21_V_per_m2": -10.3, "asymmetry": 0.37, "Vzz_axis": "at right angles to c", "isotope": "139La", "quadrupole_coupling_size_MHz": 51.4, "highest_NQR_line_MHz": 10.9}, "Ag": {"Vzz_1e21_V_per_m2": -4.22, "asymmetry": 0.0}, "Sn": {"Vzz_1e21_V_per_m2": -1.54, "asymmetry": 0.0}}}, "ground_state": {"method": "r²SCAN", "program": "dft", "energy_above_hull_meV_per_atom": 60, "magnetic_order": "none"}, "notes_on_the_results": {"notes": ["At Ag and Sn, a coarser mesh of k-points may change the gradient by up to a quarter, or by 0.04 × 10²¹ V/m² where it is small."]}, "run_times": {"this_property": ["r²SCAN single point with electric field gradients (8 atoms, 1,600 k-points): 15 s on 16 vCPUs (AMD EPYC).", "r²SCAN single point with electric field gradients (8 atoms, 800 k-points): 28 s on 4 vCPUs (AMD EPYC).", "Together these used 5.9 vCPU-minutes."]}}